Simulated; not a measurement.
{"formula": "CoF2", "space_group": "Pa-3", "property": "magnetic ordering temperature, exchange couplings and magnons", "method": {"name": "r²SCAN+U (U = 2.3 eV on Co) fit to collinear orders' energies, with a classical Monte Carlo", "program": "The DFT code and UppASD 6.0.2", "known_error": "On oxides and fluorides with a U it was mostly too low, and came within a quarter of the measured ordering temperature for 7 of 9 in our first test but only 1 of 11 in a second, where it gave 0.1 to 2 times the measured one, and it was far too high for a ferromagnetic iodide."}, "notes": ["These values belong to the calculated collinear order, which may well not be the real one, and another order would have others.", "The couplings are from the energies of collinear orders, with the relaxed crystal held. 11 runs were made, in cells of up to 24 atoms. The k-meshes have 48 to 125 points.", "The Curie–Weiss temperature is much rougher than an ordering temperature, and can have the wrong sign where couplings compete.", "A coupling's neighbours are the number of such pairs that an atom of its first site has, on average.", "With the same couplings, quantum spins S would have mean-field and Curie–Weiss temperatures (S + 1)/S times as large as these classical ones.", "With a U the couplings and magnons may still be too strong. Classical spins order too low, which can hide that in the temperature.", "The remaining notes are on the crystal's structure and ground state.", "In our tests on five chlorides and bromides, the gap in r²SCAN with a U was up to 1.5 eV too narrow. We have tested no fluoride, whose gap may be several eV too narrow.", "r²SCAN+U can choose the wrong magnetic order, or give one to a crystal that really has none."], "caution": "Some of these results are doubtful; see the notes after them.", "structure": {"cell": {"a": 5.052}, "sites": [["Co", "4a", 0, 0, 0], ["F", "8c", 0.3342, 0.3342, 0.3342]], "relaxed_in": "r²SCAN+U (U = 2.3 eV on Co)", "starting_structure": "a calculated one from the Materials Cloud three-dimensional crystals database, as copied in the data set Massive Atomic Diversity"}, "values": {"neel_temperature_K": 10, "mean_field_temperature_K": 29, "curie_weiss_temperature_K": -85, "model_keeps_the_order": true, "magnon_bandwidth_meV": 9.7, "mean_spins_with_what_they_induce_μB": {"Co": 3.0}, "chief_couplings": [{"pair": "Co–Co", "distance_Å": 3.57, "neighbours": 12, "spins": "67% opposed", "J_meV": -1.81}, {"pair": "Co–Co", "distance_Å": 6.19, "neighbours": 12, "spins": "67% opposed", "J_meV": -0.02}, {"pair": "Co–Co", "distance_Å": 7.14, "neighbours": 6, "spins": "parallel", "J_meV": 0.0}]}, "measured": ["Measured on CoF2 (P42/mnm): Curie-Weiss temperature -53 K.", "Measured on CoF2 (P42/mnm): Néel temperature 37.7 K (specific heat anomaly)."], "ground_state": {"method": "r²SCAN+U", "program": "dft", "energy_above_hull_meV_per_atom": 25, "magnetic_order": "antiferromagnetic"}, "notes_on_the_results": {"notes": ["They are fitted to E = −Σ J e·e over pairs of unit vectors, so a positive J favours parallel spins. There are 4 couplings, out to 7.1 Å, which take in those of longer bonds. Of the couplings, 1 is too small to tell from none, and taken as none. The fit has no separate term for one bond within that reach. The fit misses the energies by 0.00 meV per spin, where those energies span 15 meV per spin.", "All of one atom's couplings add up to: Co +7.37 meV. In such a sum each counts as positive where it favours this order. In the model, parallel spins lie 15 meV per spin above this order, with the structure held.", "In the model this order is stable against every small turn, so no spiral, canting or other order lies lower.", "Couplings that oppose this order cancel 50% of those that favour it. The Monte Carlo's figure is sensitive to errors in that share.", "The magnons are from linear spin-wave theory without anisotropy, and a softer mode lies below the long waves, so no speed is given for them.", "The remaining notes are on the crystal's structure and ground state.", "The crystal lies 25 meV per atom above another structure of this formula, a measured one (COD 2103614) in space group P4_2/mnm."]}, "run_times": {"this_property": ["r²SCAN+U single point, 8 runs (spin-polarised): from 9 s (12 atoms, 5×5×5 k-mesh) to 31 s (24 atoms, 48 k-points) on 4 vCPUs (AMD EPYC), summing to 2.9 min.", "r²SCAN+U single point, 3 runs (24 atoms, spin-polarised): from 8 s to 23 s (both of those: 4×4×4 k-mesh) on 16 vCPUs, summing to 43 s.", "UppASD, classical Heisenberg Monte Carlo temperature scan with the model's ground state and spin waves (4 spins and 60 couplings per cell, supercells of some thousands of spins): 27 s on 16 vCPUs (Intel Xeon).", "Together these used 30 vCPU-minutes."]}}